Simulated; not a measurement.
{"formula": "Ti6NiGa2", "space_group": "P-62m", "property": "Bader charges", "method": {"name": "r²SCAN, with Bader's analysis of the density", "program": "our DFT code", "known_error": "In our tests on over 100 crystals, our DFT code's and VASP's mean charges of an element differed by 0.01 e in the median, and by about 0.3 e at most, in perchlorates, where our DFT code's match a calculation with all the electrons."}, "notes": ["A Bader charge is not an oxidation state: in a salt it's usually smaller, and in an alloy it also counts how the atoms share the space.", "Our own script averages the atoms' charges, and gives any maximum of the density on a bond between two like atoms of a non-metal or metalloid to those atoms.", "Electrons between the atoms, as in an electride, count as an atom's unless the density has a maximum there.", "The remaining notes are on the crystal's structure and ground state.", "r²SCAN can give a metal moments that are too large, or that the real one lacks, and can choose the wrong order."], "structure": {"cell": {"a": 7.301, "c": 3.116}, "sites": [["Ti", "3f", 0.3972, 0, 0], ["Ti", "3g", 0.7441, 0, 0.5], ["Ni", "1a", 0, 0, 0], ["Ga", "2d", "1/3", "2/3", 0.5]], "relaxed_in": "r²SCAN", "starting_structure": "a calculated one from the Alexandria database"}, "values": {"mean_charges_e": {"Ti": 0.94, "Ni": -2.21, "Ga": -1.71}, "mean_basin_volumes_Å3": {"Ti": 12.9, "Ni": 20.6, "Ga": 22.9}}, "ground_state": {"method": "r²SCAN", "program": "our DFT code", "energy_above_hull_meV_per_atom": 0, "magnetic_order": "antiferromagnetic"}, "run_times": {"this_property": ["Our DFT code, r²SCAN single point with Bader charges (18 atoms, 512 k-points, spin-polarised): 2.1 min on 16 vCPUs (AMD EPYC)."]}}